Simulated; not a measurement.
{"formula": "Y5InGa2", "space_group": "I4/mcm", "property": "relaxed structure and formation energy", "method": {"name": "r²SCAN", "program": "dft", "known_error": "On alloys and other crystals with few anions or none in our tests, it missed measured formation enthalpies by 0.05 eV per atom and volumes by 1.5% on average. Its competing phases and elements may have used any of our builds. Put on one zero, their energies agreed within 0.13 meV per atom in nine of ten, but about one magnetic run in fifty ended in another state."}, "notes": ["A learned potential took the relaxation's first steps, and DFT finished it. No distortion of lower symmetry was looked for, except any that an order of spins or orbitals brings, so the crystal may be unstable against one.", "The hull is built from a list of measured and predicted phases of these elements, in the same method. Most of those were relaxed by a learned potential and then loosely by DFT, which in a few left the potential's cell as it was.", "In our tests the cohesive energies of 22 transition metals missed by 0.4 eV per atom on average, and a compound carries its elements' errors in proportion.", "The states at the Fermi level are averaged over about 0.1 eV.", "A label such as Y1 counts that element's sites, in the structure's order.", "The formation energy is relative to hcp Y (ferromagnetic in r²SCAN, unlike the real metal; the moments lower that metal by about 40 meV per Y atom), tetragonal In and α-Ga.", "Our list of phases has no other structure of this formula, so none was compared."], "caution": "Some of these results are doubtful; see the notes after them.", "structure": {"cell": {"a": 7.771, "c": 14.323}, "sites": [["Y", "4c", 0, 0, 0], ["Y", "16l", 0.168, 0.668, 0.1424], ["In", "4a", 0, 0, 0.25], ["Ga", "8h", 0.3767, 0.8767, 0]], "relaxed_in": "r²SCAN", "before_relaxation": {"source": "a calculated one from the Alexandria database", "space_group": "I4/mcm", "cell": {"a": 7.778, "c": 14.354}, "sites": [["Y", "4c", 0, 0, 0], ["Y", "16l", 0.1671, 0.6671, 0.1434], ["In", "4a", 0, 0, 0.25], ["Ga", "8h", 0.3755, 0.8755, 0]]}}, "values": {"formation_energy_eV_per_atom": -0.613, "energy_above_hull_meV_per_atom": 0, "cohesive_energy_eV_per_atom": 4.2, "band_gap_eV": 0.0, "states_at_fermi_level_per_eV_per_atom": 0.59, "unenhanced_sommerfeld_coefficient_mJ_per_K2_per_mol_of_atoms": 1.4, "density_g_per_cm3": 5.37, "volume_Å3_per_atom": 27.03, "magnetic_order": "ferromagnetic", "kind_of_order_is_decided_in_this_method": false, "net_moment_μB_per_formula_unit": 1.28, "dimensions_of_bonding": 3, "is_polar": false, "nearest_neighbours_Å": {"Ga–Ga": 2.71, "Y–Ga": 3.07, "Y–In": 3.28}, "neighbours": {"Y1": "4 Ga at 3.08 Å, 8 Y at 3.54 Å and 2 In at 3.58 Å", "Y2": "3 Ga at 3.07 Å, 2 In at 3.28 Å and 4 Y (2 at 3.54, 1 at 3.57 and 1 at 3.69 Å)", "In": "10 Y (8 at 3.28 and 2 at 3.58 Å)", "Ga": "1 Ga at 2.71 Å and 8 Y (6 at 3.07 and 2 at 3.08 Å)"}, "lowest_mixture_of_other_formulas": [{"formula": "Y3InGa", "space_group": "Fmm2", "share_of_atoms": 0.521, "formation_energy_eV_per_atom": -0.636, "structure_is_by_analogy": true}, {"formula": "Y12InGa7", "space_group": "I4/mcm", "share_of_atoms": 0.417, "formation_energy_eV_per_atom": -0.661, "structure_is_by_analogy": true}, {"formula": "Y", "share_of_atoms": 0.062}], "energy_above_that_mixture_meV_per_atom": -6}, "notes_on_the_results": {"notes": ["The relaxed crystal is itself among the listed phases, one from Alexandria.", "The magnetic order is undecided, since a rougher run with opposed spins, which are slight within the atomic spheres, ended near or below parallel spins and wasn't followed up. DFT often gives a metal weak moments that the real one lacks, so this one's may not be real."]}, "run_times": {"relaxation_and_ground_state": ["The learned potential PET-MAD, first guess at the structure, which DFT may not use (16 atoms): 15 s on 4 vCPUs (AMD EPYC).", "r²SCAN single point, 8 runs (16 atoms): from 10 s (75 k-points, light settings) to 81 s (75 k-points, spin-polarised, light settings) on 4 vCPUs (AMD EPYC), summing to 5.2 min.", "r²SCAN single point, 4 runs (16 atoms, spin-polarised): from 23 s to 61 s (both of those: 75 k-points, light settings) on 16 vCPUs (AMD EPYC), summing to 2.7 min.", "r²SCAN relaxation, 2 runs (16 atoms, 5×5×5 k-mesh): 13 s (4 steps) and 42 s (spin-polarised, 5 steps) on 16 vCPUs (AMD EPYC).", "r²SCAN single point with band energies (16 atoms, 200 k-points, bands at 70 k-points, spin-polarised): 35 s on 16 vCPUs (AMD EPYC).", "Together these used 89 vCPU-minutes."]}}